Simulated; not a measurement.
{"formula": "Ba2RhPdGa6", "space_group": "R-3m", "property": "orbital make-up of the electronic states", "method": {"name": "r²SCAN, with Löwdin's projections of the states", "program": "our DFT code", "known_error": "In our tests on 61 crystals, our DFT code and VASP agreed within 0.05 eV on a centre and 1 point on a share nine times in ten, but another choice of orbitals often changes a share by 10 to 60% of itself, and typically moves a centre by 0.1 eV, or by 0.3 for an early metal's d and 0.7 for a metal's p."}, "notes": ["Our DFT code projects the states on free atoms' orbitals, made orthogonal by Löwdin's method, and our own script averages over energy, so counts and shares are approximate.", "A shell's centre is the mean energy of the middle 80% of its filled states, over all its element's atoms, and its marks are the means around their 10% and 90% points. Its count includes its share of the bonds, so a formally empty shell has one too.", "Energies are from the Fermi level, and states are counted down to −12 eV, or −17 for Ba 5p, Ga 4s and Ga 4p. A shell may have gaps between its marks, so its centre is a mean and needn't be a level. Weight in a distant band can pull a mark far out, and the centre too.", "Densities of states are of both spins, and are converged to about 5%, except beside narrow peaks and in dips. Those at the Fermi level are averaged over about 0.1 eV, so beside a steep edge they take in its tail.", "The rest of the states lies in shells that aren't named, such as most elements' outer s, or in no orbital, as between the atoms. Most metals' empty p shells aren't projected on, so their neighbours' counts and shares take in part of that weight.", "The empty d shell of Ba is projected on for the shares, and not for the counts.", "The d shell of Ba is wide enough to take in part of the neighbours' states, so its weight at the Fermi level can be too high.", "These states are calculated without spin–orbit coupling, which would split Ba 5p."], "structure": {"cell": {"a": 6.585, "c": 17.788}, "sites": [["Ba", "6c", 0, 0, 0.2061], ["Rh", "3a", 0, 0, 0], ["Pd", "3b", 0, 0, 0.5], ["Ga", "18h", 0.1343, 0.8657, 0.6159]], "relaxed_in": "r²SCAN", "starting_structure": "a calculated one from the Alexandria database"}, "values": {"filled_shells": {"Ba 5p": {"electrons_per_atom": 5.9, "centre_eV": -13.88, "lower_mark_eV": -14.1, "upper_mark_eV": -13.2}, "Rh 4d": {"electrons_per_atom": 8.4, "centre_eV": -2.88, "lower_mark_eV": -4.8, "upper_mark_eV": -1.0}, "Pd 4d": {"electrons_per_atom": 9.3, "centre_eV": -3.51, "lower_mark_eV": -5.0, "upper_mark_eV": -2.3}, "Ga 4s": {"electrons_per_atom": 1.2, "centre_eV": -6.42, "lower_mark_eV": -9.2, "upper_mark_eV": -2.4}, "Ga 4p": {"electrons_per_atom": 2.3, "centre_eV": -3.01, "lower_mark_eV": -8.2, "upper_mark_eV": -0.4}}, "states_at_the_fermi_level_per_eV_per_atom": 0.35, "mean_states_per_eV_per_atom_in_ranges_from_the_fermi_level": {"−1.5 to 0 eV": 0.5, "−0.3 to 0 eV": 0.43, "0 to 0.3 eV": 0.3, "0 to 1.5 eV": 0.34}, "shares_at_the_fermi_level_percent": {"Ga 4p": 55, "Rh 4d": 15, "Ba 5d": 15, "Ga 4s": 5, "Pd 4d": 4, "the rest": 5}, "states_at_the_fermi_level_per_eV_per_atom_of_its_element": {"Ba 5d": 0.26, "Rh 4d": 0.54, "Pd 4d": 0.15, "Ga 4s": 0.031, "Ga 4p": 0.32}}, "ground_state": {"method": "r²SCAN", "program": "our DFT code", "energy_above_hull_meV_per_atom": 34, "magnetic_order": "none"}, "notes_on_the_results": {"notes": ["Within 1.5 eV of the Fermi level the density of states, per eV and atom and averaged over about 0.1 eV, is highest (0.69) at −0.45 eV. It stays above half of that from −0.78 to +0.03 eV. Within 1.5 eV of the Fermi level it is lowest (0.26) at +0.60 eV."]}, "run_times": {"this_property": ["Our DFT code, r²SCAN single point with density of states, 2 runs (10 atoms, 7×7×7 k-mesh, 12×12×12 k-mesh for the density of states): 27 s each on 16 vCPUs (AMD EPYC).", "Of these, the runs added for the analysis of the shells (methods run: r²SCAN) used 7.2 vCPU-minutes.", "Of these, the runs added for the analysis of the Fermi level (methods run: r²SCAN) used 7.2 vCPU-minutes.", "A calculation may also rest on runs that weren't added for it."]}}